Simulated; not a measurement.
{"title": "Ligand's swap with surface hydrogen, on Si(100)-(2×1), with one H on each dimer atom: AlMe₂(OiPr) monomer swaps Me for the hydrogen of Si–H", "sort": "ligand's swap with surface hydrogen", "process": "Steps of this sort occur in area-selective deposition. These molecules and this surface are one of many combinations that were calculated for comparison, and need not be a working process.", "equation": "Si–H* + AlMe₂(OiPr) → Si–Me* + AlHMe(OiPr)", "notation": "A star marks what is bound to the surface. Me is methyl and OiPr is isopropoxo. AlMe₂(OiPr) arrives as a monomer. Such compounds can form dimers or chains, and the energies leave out what it takes to part those.", "surface": "Si(100)-(2×1), with one H on each dimer atom", "molecules": ["AlMe₂(OiPr), isopropoxodimethylaluminium (DMAI)"], "series": [{"series": "on several surfaces: AlMe₂(OiPr) monomer swaps Me for the hydrogen of X–H", "what_changes": "the surface", "here": "Si(100)-(2×1), with one H on each dimer atom"}, {"series": "on Si(100)-(2×1), with one H on each dimer atom: a precursor of Al swaps Me for the hydrogen of Si–H", "what_changes": "the rest of the precursor", "here": "AlMe₂(OiPr) monomer"}], "method": {"slab": "The slab was cut from the bulk crystal, with 7 atomic layers and an H-capped back. The lowest 2 layers and their H are held. The cell has r²SCAN+rVV10's own lattice constants. This is the flat monohydride, whereas a wafer that was last cleaned in HF is rougher and richer in H. For this record DFT relaxed all but the 32 held atoms of the slab's 80 (Si₅₆H₂₄), in a periodic cell of 10.87 by 10.87 Å at 90° (1.18 nm²) that is 27.5 Å high. Any DFT that went into making the slab beforehand, as for its lattice constants, was done in our DFT code, another plane-wave PAW code.", "dft": "Plane-wave PAW DFT in VASP 6.6.1, with a cutoff of 500 eV, a 2×2 mesh of k-points shifted from Γ by 0.5 and 0.5 of a step, Gaussian smearing of 0.01 eV and a dipole correction. Each gas is one molecule in a box, at the same cutoff. The PAW datasets are VASP's Al, C_GW_new, H_GW, O_GW_new and Si, whose projectors are applied in real space on slabs. Structures were converged on r²SCAN+rVV10's own forces, to 0.03 eV/Å unless a doubt says otherwise, by our optimiser, in which a learned potential only chooses the next point. Each energy is then a single point from a fresh start, with its total moment held at a whole number. Where a closed shell on a slab had orbitals that polarise easily, or a narrow gap, a start with opposed moments was tried too, and a triplet if that won, if the gap was narrow or, in r²SCAN+rVV10, if one atom had filled and empty levels close together. A molecule with a small gap was tried at other total moments. Other methods began from r²SCAN+rVV10's moments, and on a slab kept an open shell's total. The lowest state is given, and that search can miss a lower one. The values in HSE06-D3(BJ), rev-vdW-DF2 and RPBE are such single points on r²SCAN+rVV10's structures, and not those methods' own minima or saddles. RPBE has no dispersion term, so can put a state that dispersion binds, as it does a large adsorbed molecule, far too high. Short launches in RPBE start each run, seed its spins, and print the charges of r²SCAN+rVV10's orbitals, which they then hold still. Their energies and forces, of which VASP can warn, aren't used.", "search": "Paths were searched with the potential PET-MAD (PET-MAD-S 1.6, learned from r²SCAN without spin), with D3(BJ) added. From 2 choices of reacting atoms it relaxed 224 poses with the bonds half made, tried to climb from 32 of them to saddles, and drove the bonds from 20 other starts, and found 16 paths, repeats included. A second learned potential made 173 further searches for saddles and relaxed 200 poses of the adsorbed gas. 5 of the lowest paths were then tried in DFT. The record gives one that runs downhill from the gas if there is one, and otherwise the lowest, preferring those without side reactions. Each saddle has a negative curvature in DFT, and was followed down on both sides. A lower path, or another reaction altogether, may exist. Any barrier between the gas and the path's start wasn't searched for in DFT.", "clusters": "A value “on a cluster” is the slab's in HSE06-D3(BJ), plus the named method's less HSE06-D3(BJ)'s on C5H23AlOSi4, which is cut from each structure around the reacting atoms, with H on its 8 cut bonds. A gas is its own cluster. Those runs are PySCF's, all-electron and scalar-relativistic (X2C), with density fitting and no counterpoise correction. The functionals are in x2c-TZVPPall with added diffuse functions, and the VV10 and rVV10 terms are evaluated on densities that were converged without them. CCSD(T) is on restricted Hartree–Fock orbitals in x2c-TZVPPall, with a frozen core, and without the empty natural orbitals that MP2 and HSE06 hardly fill. MP2 adds those orbitals and the step to x2c-QZVPPall with diffuse functions, without extrapolating. Whatever the cluster leaves out, such as most of a molecule's binding by dispersion, stays the hybrid's. As a test of the cut, the change from r²SCAN+rVV10 to HSE06-D3(BJ) in the barrier differs by 0.01 eV between cluster and slab, or 1% of that value. In six other cases, ωB97M-V's values on a cluster lay a mean 0.07 eV (6%) from its values on the whole slab in our DFT code, mostly binding more, and 0.19 eV (25%) for one adsorption.", "zero_point_terms": "They are harmonic, from the vibrations of 16 atoms at and around the reacting bonds, with all the others held. Each is for r²SCAN+rVV10's own states, and needn't suit a method whose value is between others. None is given for a value whose free molecule isn't wholly among those atoms. DFT's are from central differences of 0.03 Å, which soften the turning of an X–H, so that a free H₂'s or HF's reads up to about 200i cm⁻¹. "}, "known_errors": ["This sort of step hasn't been checked against measurements. Where 17 of our saddles' energies from the gas were set against experiments, mostly for small molecules on silicon and metals, r²SCAN+rVV10 was off by 0.38 eV on average (70% of their mean size), and too low in 16. On the same structures the error was 0.30 eV (55%) in rev-vdW-DF2, 0.28 eV (51%) in RPBE. These checks, and any counts of repeated searches, are from calculations in our DFT code, another code. On our DFT code's structures for 81 cases, VASP's barriers and energies differed from that code's by a mean 0.016 eV in r²SCAN+rVV10 (1.4% of their mean size), by 0.009 eV or less in HSE06-D3(BJ) and RPBE (under 1%), and by 0.031 eV in rev-vdW-DF2 (3%). In the 38 quickest of 64 cases that were repeated whole, r²SCAN+rVV10's values differed by a median 0.013 eV (1%). But three of those searches ended with another path or site, and had values up to fourfold, or 1.5 eV, apart.", "In 97 random steps of this kind, searched with one potential, a second search with twice the tries found a path more than 0.1 eV lower, or one with no barrier, in 16, where barriers averaged 0.9 eV. Three slower ones hadn't ended, and neither search can find a mechanism that wasn't among its routes.", "In our DFT code, a finer k-mesh moved barriers and reaction energies by under 0.01 eV on average (under 1%), and by 0.17 eV at most.", "Energies are electronic ones, extrapolated to no smearing, with no zero-point, thermal or entropy terms and no spin–orbit coupling. They hold for this slab and coverage, and the slab's size wasn't varied for this case."], "reacting_bonds": {"site_and_mechanism": "at a SiH bonded to three Si", "bonds_to_form": ["Si55–C86", "Al81–H79"], "bonds_to_break": ["Si55–H79"], "bonds_free_to_break_or_stay": ["Al81–C86"]}, "outcome": "One saddle was found on the path.", "values": [{"quantity": "barrier", "definition": "The energy of the saddle less that of the path's start.", "eV": {"r²SCAN+rVV10": 1.02, "CCSD(T) on a cluster": 1.19, "HSE06-D3(BJ)": 1.05, "rev-vdW-DF2": 1.02, "RPBE": 1.26, "ωB97M-V on a cluster": 1.17}, "agreement": "The slab's 3 methods with dispersion span 0.03 eV, or 3% of r²SCAN+rVV10's value.", "zero_point_term_to_add_eV": {"r²SCAN+rVV10": 0.03}}, {"quantity": "saddle's energy from the gas", "definition": "The energy of the saddle less that of the reactants apart. It's negative where the saddle lies below the gas's level.", "eV": {"r²SCAN+rVV10": 0.47, "CCSD(T) on a cluster": 0.58, "HSE06-D3(BJ)": 0.37, "rev-vdW-DF2": 0.46, "RPBE": 1.66, "ωB97M-V on a cluster": 0.55}, "agreement": "The slab's 3 methods with dispersion agree on the sign, and span 0.10 eV, or 21% of r²SCAN+rVV10's value. RPBE, without dispersion, has the same sign as r²SCAN+rVV10."}, {"quantity": "reverse barrier", "definition": "The energy of the saddle less that of the path's end.", "eV": {"r²SCAN+rVV10": 0.81, "CCSD(T) on a cluster": 0.99, "HSE06-D3(BJ)": 0.83, "rev-vdW-DF2": 0.84, "RPBE": 1.26, "ωB97M-V on a cluster": 0.98}, "agreement": "The slab's 3 methods with dispersion span 0.03 eV, or 4% of r²SCAN+rVV10's value.", "zero_point_term_to_add_eV": {"r²SCAN+rVV10": 0.01}}, {"quantity": "largest rise", "definition": "Each method's own largest rise from one state to a later one, between the reactants and the products, among the states that it calculated. In r²SCAN+rVV10 it's from the path's start to the saddle.", "eV": {"r²SCAN+rVV10": 1.02, "CCSD(T) on a cluster": 1.19, "HSE06-D3(BJ)": 1.05, "rev-vdW-DF2": 1.02, "RPBE": 1.66, "ωB97M-V on a cluster": 1.17}, "agreement": "The slab's 3 methods with dispersion span 0.03 eV, or 3% of r²SCAN+rVV10's value.", "zero_point_term_to_add_eV": {"r²SCAN+rVV10": 0.03}}, {"quantity": "adsorption energy", "definition": "The energy of the path's start less that of the reactants apart. It's negative where the gas binds, before it reacts. Only places near the reacting sites were searched.", "eV": {"r²SCAN+rVV10": -0.55, "CCSD(T) on a cluster": -0.61, "HSE06-D3(BJ)": -0.68, "rev-vdW-DF2": -0.56, "RPBE": 0.4, "ωB97M-V on a cluster": -0.61}, "agreement": "The slab's 3 methods with dispersion agree on the sign, and span 0.13 eV, or 24% of r²SCAN+rVV10's value. RPBE, without dispersion, has the opposite sign to r²SCAN+rVV10."}, {"quantity": "reaction energy", "definition": "The energy of the products apart less that of the reactants apart. It's negative where the step releases energy. The surface after was relaxed from this path's end, and may not be in its lowest form.", "eV": {"r²SCAN+rVV10": 0.02, "CCSD(T) on a cluster": -0.02, "HSE06-D3(BJ)": -0.03, "rev-vdW-DF2": -0.03, "RPBE": 0.1, "ωB97M-V on a cluster": -0.02}, "agreement": "The slab's 3 methods with dispersion lie on both sides of zero, and span 0.05 eV."}, {"quantity": "reaction energy before anything leaves", "definition": "The energy of the path's end less that of the reactants apart.", "eV": {"r²SCAN+rVV10": -0.34, "CCSD(T) on a cluster": -0.42, "HSE06-D3(BJ)": -0.46, "rev-vdW-DF2": -0.37, "RPBE": 0.4, "ωB97M-V on a cluster": -0.43}, "agreement": "The slab's 3 methods with dispersion agree on the sign, and span 0.12 eV, or 35% of r²SCAN+rVV10's value. RPBE, without dispersion, has the opposite sign to r²SCAN+rVV10."}, {"quantity": "desorption energy of what leaves", "definition": "The energy of the products apart less that of the path's end. It includes the surface's relaxation afterwards, and no barrier to it was searched for.", "eV": {"r²SCAN+rVV10": 0.36, "CCSD(T) on a cluster": 0.39, "HSE06-D3(BJ)": 0.43, "rev-vdW-DF2": 0.34, "RPBE": -0.3, "ωB97M-V on a cluster": 0.41}, "agreement": "The slab's 3 methods with dispersion agree on the sign, and span 0.09 eV, or 25% of r²SCAN+rVV10's value. RPBE, without dispersion, has the opposite sign to r²SCAN+rVV10."}], "rate_constants": {"about": "log₁₀ of rates in s⁻¹ over one saddle at one site, by harmonic transition-state theory. Each takes its method's energies, and r²SCAN+rVV10's quantum vibrations of the atoms that the zero-point terms cover, with those under 50 cm⁻¹ raised to that. The spread is that of the methods with dispersion. It isn't the whole error, since tunnelling, other paths, anharmonic motion and the other atoms' entropy are left out. None is given where a barrier is too low for the theory, or from a molecule that the method binds by under 3kT. They haven't been checked against measurements, and aren't rates of growth or etching.", "tables": [{"of": "From the path's start over the saddle. The molecule can desorb instead, so this doesn't rank gases by how readily they react.", "rates": [{"celsius": 100, "log10_per_second": {"r²SCAN+rVV10": -2.5, "CCSD(T) on a cluster": -4.7, "HSE06-D3(BJ)": -2.9, "rev-vdW-DF2": -2.5, "RPBE": null, "ωB97M-V on a cluster": -4.5}, "spread_in_decades": 2.2}, {"celsius": 200, "log10_per_second": {"r²SCAN+rVV10": 0.4, "CCSD(T) on a cluster": -1.3, "HSE06-D3(BJ)": 0.1, "rev-vdW-DF2": 0.4, "RPBE": null, "ωB97M-V on a cluster": -1.1}, "spread_in_decades": 1.7}, {"celsius": 300, "log10_per_second": {"r²SCAN+rVV10": 2.3, "CCSD(T) on a cluster": 0.9, "HSE06-D3(BJ)": 2.1, "rev-vdW-DF2": 2.3, "RPBE": null, "ωB97M-V on a cluster": 1.1}, "spread_in_decades": 1.4}, {"celsius": 400, "log10_per_second": {"r²SCAN+rVV10": 3.7, "CCSD(T) on a cluster": 2.4, "HSE06-D3(BJ)": 3.5, "rev-vdW-DF2": 3.7, "RPBE": null, "ωB97M-V on a cluster": 2.6}, "spread_in_decades": 1.3}]}, {"of": "Backwards from the path's end over the saddle. The molecule can desorb instead, so this doesn't rank gases by how readily they react.", "rates": [{"celsius": 100, "log10_per_second": {"r²SCAN+rVV10": 0.5, "CCSD(T) on a cluster": -1.9, "HSE06-D3(BJ)": 0.3, "rev-vdW-DF2": 0.2, "RPBE": null, "ωB97M-V on a cluster": -1.8}, "spread_in_decades": 2.4}, {"celsius": 200, "log10_per_second": {"r²SCAN+rVV10": 2.8, "CCSD(T) on a cluster": 0.9, "HSE06-D3(BJ)": 2.6, "rev-vdW-DF2": 2.6, "RPBE": null, "ωB97M-V on a cluster": 1.0}, "spread_in_decades": 1.9}, {"celsius": 300, "log10_per_second": {"r²SCAN+rVV10": 4.3, "CCSD(T) on a cluster": 2.7, "HSE06-D3(BJ)": 4.2, "rev-vdW-DF2": 4.1, "RPBE": null, "ωB97M-V on a cluster": 2.8}, "spread_in_decades": 1.6}, {"celsius": 400, "log10_per_second": {"r²SCAN+rVV10": 5.4, "CCSD(T) on a cluster": 4.0, "HSE06-D3(BJ)": 5.2, "rev-vdW-DF2": 5.2, "RPBE": null, "ωB97M-V on a cluster": 4.1}, "spread_in_decades": 1.4}]}]}, "notes": ["A separate search over sites and conformers found no product of this equation alone that lies more than 0.05 eV below this path's.", "HSE06-D3(BJ)'s exact exchange is on VASP's coarser grid (PRECFOCK = Fast). "], "states": {"about": "All of these are r²SCAN+rVV10's, unless a key names another method. An atom's number is its place in the cell, and a bonded neighbour is any atom within about 1.3 times the sum of the covalent radii, which at a saddle can be a mere contact. Energies count from the surface before the step, with any arriving gas far away. An imaginary wavenumber is from DFT's curvature along a direction that the optimiser's model gave, so its size is roughly a lower limit. Stiff vibrations are the harmonic ones above 1300 cm⁻¹, of the atoms around the reacting bonds alone. A slab's gap and edges are those of the whole thin slab at its k-points, surface states and underside included, so they aren't the material's own. Those points omit Γ, so they can overstate even the slab's gap, and serve only to compare states. Where a molecule has no bound empty level, its LUMO is a state of its box. The dipole is the whole cell's, and is positive where its positive end is on top. Bader's charges are left out where their basins were doubtful, and on a slab with covalent bonds between like atoms, where their signs can mislead. Hirshfeld's are on another scale, and are usually several times smaller. ", "in_order": [{"state": "the surface before the step", "is": "a minimum", "lengths_Å": {"Si55–H79": 1.49}, "stiff_vibrations_per_cm": [2153, 2159], "bonded_neighbours_Å": {"Si55": "H79 1.49, Si47 2.35, Si42 2.36, Si54 2.41", "H79": "Si55 1.49"}, "hirshfeld_charges_e": {"Si55": 0.07, "H79": -0.07}, "gap_eV": {"r²SCAN+rVV10": 1.69, "HSE06-D3(BJ)": 2.12}, "band_edges_from_the_vacuum_eV": {"r²SCAN+rVV10": {"highest_filled": -5.25, "lowest_empty": -3.56}, "HSE06-D3(BJ)": {"highest_filled": -5.5, "lowest_empty": -3.38}}, "dipole_e_Å": 0.04}, {"state": "the arriving gas", "is": "a molecule of AlC₅H₁₃O", "lengths_Å": {"Al81–C86": 1.95}, "bonded_neighbours_Å": {"Al81": "O93 1.70, C82 1.94, C86 1.95", "C86": "H87 1.09, H88 1.10, H89 1.10, Al81 1.95"}, "hirshfeld_charges_e": {"Al81": 0.59, "C86": -0.27}, "homo_lumo_gap_eV": {"r²SCAN+rVV10": 5.95, "HSE06-D3(BJ)": 6.39}}, {"state": "the path's start", "is": "a minimum", "energy_eV": -0.55, "lengths_Å": {"Si55–C86": 4.06, "Al81–H79": 2.07, "Si55–H79": 1.51, "Al81–C86": 1.96}, "bonded_neighbours_Å": {"Si55": "H79 1.51, Si47 2.35, Si42 2.35, Si54 2.40", "H79": "Si55 1.51", "Al81": "O93 1.71, C82 1.95, C86 1.96", "C86": "H89 1.09, H88 1.10, H87 1.10, Al81 1.96"}, "hirshfeld_charges_e": {"Si55": 0.1, "H79": -0.07, "Al81": 0.51, "C86": -0.27}, "gap_eV": {"r²SCAN+rVV10": 1.69, "HSE06-D3(BJ)": 2.12}, "dipole_e_Å": -0.17}, {"state": "the saddle", "is": "a saddle", "energy_eV": 0.47, "lengths_Å": {"Si55–C86": 2.3, "Al81–H79": 1.7, "Si55–H79": 1.68, "Al81–C86": 2.08}, "angles_deg": {"H79–Si55–C86": 86, "Al81–C86–Si55": 75, "Si55–H79–Al81": 105, "C86–Al81–H79": 93}, "bonded_neighbours_Å": {"Si55": "H79 1.68, C86 2.30, Si47 2.37, Si42 2.43, Si54 2.45, Al81 2.68", "H79": "Si55 1.68, Al81 1.70", "Al81": "H79 1.70, O93 1.70, C82 1.94, C86 2.08, Si55 2.68", "C86": "H89 1.09, H87 1.09, H88 1.11, Al81 2.08, Si55 2.30"}, "hirshfeld_charges_e": {"Si55": 0.13, "H79": -0.09, "Al81": 0.46, "C86": -0.21}, "gap_eV": {"r²SCAN+rVV10": 1.66, "HSE06-D3(BJ)": 2.08}, "dipole_e_Å": -0.01}, {"state": "the path's end", "is": "a minimum", "energy_eV": -0.34, "lengths_Å": {"Si55–C86": 1.89, "Al81–H79": 1.59, "Si55–H79": 3.96, "Al81–C86": 3.01}, "bonded_neighbours_Å": {"Si55": "C86 1.89, Si47 2.36, Si42 2.36, Si54 2.42", "H79": "Al81 1.59", "Al81": "H79 1.59, O93 1.70, C82 1.94", "C86": "H87 1.09, H89 1.10, H88 1.10, Si55 1.89"}, "hirshfeld_charges_e": {"Si55": 0.12, "H79": -0.16, "Al81": 0.52, "C86": -0.19}, "gap_eV": {"r²SCAN+rVV10": 1.68, "HSE06-D3(BJ)": 2.11}, "dipole_e_Å": 0.03}, {"state": "the surface after the step", "is": "a minimum", "lengths_Å": {"Si55–C86": 1.88}, "stiff_vibrations_per_cm": [1434, 1437, 2144, 3012, 3097, 3103], "bonded_neighbours_Å": {"Si55": "C86 1.88, Si42 2.36, Si47 2.36, Si54 2.41", "C86": "H88 1.09, H89 1.09, H87 1.09, Si55 1.88"}, "hirshfeld_charges_e": {"Si55": 0.12, "C86": -0.2}, "gap_eV": {"r²SCAN+rVV10": 1.68, "HSE06-D3(BJ)": 2.11}, "band_edges_from_the_vacuum_eV": {"r²SCAN+rVV10": {"highest_filled": -5.09, "lowest_empty": -3.41}, "HSE06-D3(BJ)": {"highest_filled": -5.33, "lowest_empty": -3.22}}, "dipole_e_Å": 0.15}, {"state": "the leaving gas", "is": "a molecule of AlC₄H₁₁O", "lengths_Å": {"Al81–H79": 1.59}, "stiff_vibrations_per_cm": [1438, 1439, 1917, 3015, 3087, 3108], "bonded_neighbours_Å": {"H79": "Al81 1.59", "Al81": "H79 1.59, O93 1.69, C82 1.94"}, "hirshfeld_charges_e": {"H79": -0.17, "Al81": 0.56}, "homo_lumo_gap_eV": {"r²SCAN+rVV10": 5.72, "HSE06-D3(BJ)": 6.46}}]}, "structures": {"about": "Positions in Å of the reacting groups and the atoms that hold them, with the vacuum along +z. The slab is periodic in its plane, so two bonded atoms may be printed a cell apart. The minima and saddles are r²SCAN+rVV10's.", "the path's start": "Si42 6.86 9.43 13.72; Si47 9.60 12.16 13.70; Si54 10.38 8.65 14.93; Si55 8.68 10.35 14.88; H79 8.36 10.75 16.29; Al81 7.29 11.04 18.04; C82 8.08 12.80 18.38; H83 9.14 12.73 18.66; H84 7.55 13.32 19.18; H85 8.01 13.44 17.49; C86 5.48 10.88 17.31; H87 5.47 11.00 16.22; H88 4.84 11.68 17.70; H89 4.99 9.93 17.54; C90 6.87 7.65 19.06; C91 8.09 8.32 18.45; C92 9.38 7.71 18.98; O93 8.10 9.70 18.71; H94 6.86 6.58 18.83; H95 5.95 8.09 18.68; H96 6.89 7.77 20.15; H97 8.06 8.16 17.35; H98 10.25 8.23 18.57; H99 9.41 7.80 20.07; H100 9.45 6.65 18.72", "the saddle": "Si42 6.91 9.44 13.73; Si47 9.59 12.16 13.73; Si54 10.35 8.64 14.92; Si55 8.68 10.43 15.06; H79 9.66 10.85 16.36; Al81 8.57 11.27 17.60; C82 8.90 13.07 18.24; H83 9.90 13.20 18.66; H84 8.18 13.30 19.04; H85 8.77 13.82 17.45; C86 6.92 11.20 16.33; H87 6.64 11.83 15.47; H88 6.57 11.81 17.19; H89 6.31 10.30 16.34; C90 6.68 8.34 18.99; C91 8.06 8.61 18.40; C92 9.11 7.68 18.98; O93 8.42 9.95 18.66; H94 6.36 7.31 18.79; H95 5.94 9.02 18.57; H96 6.71 8.49 20.07; H97 8.00 8.43 17.30; H98 10.09 7.90 18.55; H99 9.16 7.81 20.06; H100 8.87 6.63 18.76", "the path's end": "Si42 6.88 9.44 13.72; Si47 9.59 12.15 13.70; Si54 10.36 8.67 14.94; Si55 8.65 10.39 14.95; H79 11.05 10.26 18.09; Al81 9.80 10.32 19.06; C82 9.38 11.88 20.14; H83 9.92 11.87 21.09; H84 8.31 11.93 20.38; H85 9.65 12.81 19.63; C86 8.11 10.99 16.67; H87 7.24 11.65 16.58; H88 8.92 11.59 17.10; H89 7.84 10.17 17.33; C90 7.34 7.10 19.14; C91 8.64 7.70 18.64; C92 9.83 6.79 18.89; O93 8.83 8.95 19.28; H94 7.13 6.15 18.63; H95 6.51 7.78 18.96; H96 7.41 6.91 20.21; H97 8.56 7.86 17.55; H98 10.76 7.25 18.54; H99 9.93 6.58 19.96; H100 9.71 5.83 18.37"}, "run_times": ["search for the step's paths with the learned potential PET-MAD and D3(BJ) (100 atoms): 3,605 s on 16 vCPUs (AMD EPYC).", "first guesses at the step's saddles with the learned potential PET-MAD and D3(BJ) (100 atoms): 372 s on 16 vCPUs (AMD EPYC).", "searches for saddles and their ends with a learned potential, and not DFT, 3 runs (100 atoms): 39 to 141 s each on one shared H100.", "relaxations with a learned potential, and not DFT, 2 runs (83 to 100 atoms): 19 to 31 s each on one shared H100.", "checks of the proposed structures with the learned potential PET-MAD and D3(BJ), 2 runs (100 atoms): 103 to 158 s each on 8 vCPUs (AMD EPYC, Intel Xeon).", "search for the lowest product with the learned potential PET-MAD and D3(BJ) (100 atoms): 355 s on 16 vCPUs (AMD EPYC).", "single points of a molecule or a capped cluster in HSE06-D3(BJ), ωB97M-V, r²SCAN+rVV10, in a triple-zeta basis, in PySCF, 4 runs (14 to 20 atoms): 63 to 137 s each on 8 vCPUs (AMD EPYC, Intel Xeon).", "CCSD(T) of a molecule or a capped cluster in a triple-zeta basis, with MP2 in a quadruple-zeta one, in PySCF, 3 runs (14 to 17 atoms): 60 to 156 s each on 8 vCPUs (AMD EPYC).", "CCSD(T) of a molecule or a capped cluster in a triple-zeta basis, with MP2 in a quadruple-zeta one, in PySCF (20 atoms): 240 s on 16 vCPUs (AMD EPYC).", "single points of a molecule or a capped cluster in HSE06-D3(BJ), ωB97M-V, r²SCAN+rVV10, in a triple-zeta basis, in PySCF, 3 runs (34 atoms): 281 to 453 s each on 16 vCPUs (AMD EPYC).", "CCSD(T) of a molecule or a capped cluster in a triple-zeta basis, with MP2 in a quadruple-zeta one, in PySCF, in which at least one calculation stopped for want of memory, 3 runs (34 atoms): 115 to 142 s each on 16 vCPUs (AMD EPYC, Intel Xeon).", "CCSD(T) of a molecule or a capped cluster in a triple-zeta basis, with MP2 in a quadruple-zeta one, in PySCF, 3 runs (34 atoms): 1,950 to 2,665 s each on 32 vCPUs (AMD EPYC)."]}